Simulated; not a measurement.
{"formula": "Mn5B6", "space_group": "Cmmm", "property": "magnetic ground state among collinear orders", "method": {"name": "r²SCAN", "program": "dft", "known_error": "On metals of V to Ni other than oxides and halides in our tests, it told rightly whether a magnet has a net moment or is an antiferromagnet in 82 of 96, made strong magnets' net moments 14% too large on average, and gave moments to 13 of 22 that have no magnetic order. Its competing phases and elements may have used one too. Put on one zero, their energies agreed within 0.13 meV per atom in nine of ten, but about one magnetic run in fifty ended in another state."}, "notes": ["The moments are spins alone, and a site's is that within a sphere whose radius is about 0.4 of its atom's shortest bond.", "A label such as Mn1 counts that element's sites, in the structure's order.", "The polarisation is averaged over about 0.1 eV.", "Moments that are too large can reverse the polarisation's sign, as they do in iron.", "In our tests r²SCAN made most magnetic metals' net moments too large, a few by over half. A weak moment can be several times too large, and even a large one may not be real."], "caution": "Some of these results are doubtful; see the notes after them.", "values": {"magnetic_order": "ferromagnetic", "kind_of_order_is_decided_in_this_method": true, "net_moment_μB_per_formula_unit": 11.3, "magnetisation_T": 1.46, "site_moments_μB": {"Mn1": 2.43, "Mn2": 2.26, "Mn3": 2.3, "B1": -0.11, "B2": -0.09, "B3": -0.04}, "spin_polarisation_at_fermi_level_percent": 23, "list_of_orders": [{"order": "parallel spins", "energy_meV_per_magnetic_atom": 0}, {"order": "spins opposed in none of the Mn2–Mn3 pairs at 2.65 Å, all of the Mn3–Mn3 pairs at 2.67 Å and none of the Mn1–Mn2 pairs at 2.82 Å", "energy_meV_per_magnetic_atom": 9.0}, {"order": "spins opposed in none of the Mn2–Mn3 pairs at 2.65 Å, none of the Mn3–Mn3 pairs at 2.67 Å and half of the Mn1–Mn2 pairs at 2.82 Å", "energy_meV_per_magnetic_atom": 17.5}, {"order": "spins opposed in all of the Mn2–Mn3 pairs at 2.65 Å, all of the Mn3–Mn3 pairs at 2.67 Å and none of the Mn1–Mn2 pairs at 2.82 Å", "energy_meV_per_magnetic_atom": 157}]}, "structure": {"cell": {"a": 2.944, "b": 20.538, "c": 2.99}, "sites": [["Mn", "2a", 0, 0, 0], ["Mn", "4i", 0, 0.3827, 0], ["Mn", "4j", 0, 0.1957, 0.5], ["B", "4i", 0, 0.2751, 0], ["B", "4j", 0, 0.0889, 0.5], ["B", "4j", 0, 0.4582, 0.5]], "relaxed_in": "r²SCAN", "starting_structure": "a calculated one, made by putting other elements into a structure from the Materials Project or the Crystallography Open Database and relaxing it with the learned potential PET-OMat"}, "ground_state": {"method": "r²SCAN", "program": "dft", "energy_above_hull_meV_per_atom": 17}, "notes_on_the_results": {"notes": ["By their coarse meshes of k-points, the list's energies can be several meV off.", "This is the lowest state found from 32 collinear starts. The list's distances and energies, per Mn, are from rougher runs with fewer k-points, on the structure relaxed from parallel spins. With the two compared states relaxed and with the full k-points, the best other state lies 7.5 meV per Mn higher. The list leaves out further states, from +20 up."]}}